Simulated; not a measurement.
{"formula": "HgAl2TeSe3", "space_group": "P1", "property": "band gap", "method": {"name": "HSE06, without phonons or spin–orbit coupling, but for the values that name the coupling", "program": "dft", "known_error": "In our tests on 150 semiconductors to which it gave 1 to 4 eV, HSE06 missed the measured gap by 0.3 eV on average, and was up to about 1 eV too narrow in ionic ones."}, "notes": ["The change that spin–orbit coupling makes to the gap is from HSE06 made self-consistent with it.", "In our tests on 16 gaps under 4 eV, HSE06 with the coupling was 0.2 eV narrower than measured on average, and it can be 1 eV narrower in an ionic crystal."], "structure": {"cell": {"a": 5.852, "b": 5.915, "c": 6.811, "alpha": 114.11, "beta": 114.37, "gamma": 91.34}, "sites": [["Hg", "1a", 0, 0, 0], ["Al", "1a", 0.2392, 0.737, 0.4954], ["Al", "1a", 0.4991, 0.5194, 0.0155], ["Te", "1a", 0.6056, 0.1471, 0.7153], ["Se", "1a", 0.1328, 0.5971, 0.739], ["Se", "1a", 0.4052, 0.4097, 0.2806], ["Se", "1a", 0.871, 0.8688, 0.2816]], "relaxed_in": "r²SCAN+rVV10", "starting_structure": "a calculated one from the Open Quantum Materials Database"}, "values": {"band_gap_eV": 2.18, "gap_type": "direct", "valence_top_at": "Γ", "conduction_bottom_at": "Γ", "least_direct_gap_eV": 2.18, "band_gap_with_spin_orbit_eV": 2.04, "least_direct_gap_with_spin_orbit_eV": 2.04}, "ground_state": {"method": "r²SCAN+rVV10", "program": "dft", "energy_above_hull_meV_per_atom": 43, "band_gap_eV": 1.72, "band_gap_with_spin_orbit_eV": 1.61, "magnetic_order": "none"}, "run_times": {"this_property": ["HSE06 single point with band energies (7 atoms, 4×4×4 k-mesh, bands at 3 k-points): 43 s on 16 vCPUs (Intel Xeon).", "HSE06 single point (7 atoms, 3×3×3 k-mesh): 13 s on 16 vCPUs (Intel Xeon).", "HSE06+SOC single point (7 atoms, 3×3×3 k-mesh): 88 s on 16 vCPUs (Intel Xeon).", "Together these used 38 vCPU-minutes."]}}